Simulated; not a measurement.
{"step": "ZnF* + H* → Zn* + HF*", "face": "Ru(0001)", "about": "Part of a network of reactions for the thermal atomic layer deposition of Ru on itself. The slab was cut from the crystal at rev-vdW-DF2's lattice (a = 2.711, c = 4.276 Å), and is 6.4 Å thick, with its lowest 50% of atoms held. In rev-vdW-DF2's tests of this slab with Cl, CO and an adatom, a finer k-mesh than the energies' moved an energy of adsorption by up to 0.01 eV (0.5%), a wider cell (where the site was the same) by 0.01 eV (0.6%), and more held layers by 0.07 eV (3.3%), where the percentages are of those energies' mean size.", "method": "Plane-wave PAW DFT in our DFT code. rev-vdW-DF2 made the structures and vibrations, from starts that learned potentials proposed, and r²SCAN+rVV10, optB88-vdW and RPBE are single points on those structures. optB88-vdW is close kin to rev-vdW-DF2, so their agreement shows little, and RPBE has no dispersion, so it binds large fragments too weakly. A star marks what is adsorbed. Each fragment is alone in its cell on a clean face, where a film that grows is crowded and rough. Energies are electronic, with no zero-point energy unless they say so. The slab is Ru64, with its lowest 32 atoms held, in a cell of 1.02 nm² by 22.5 Å, with a dipole correction. Its k-mesh is 2×2 shifted for structures and 3×3 shifted for energies, which are extrapolated from a Gaussian smearing of 0.2 eV. Each energy had a search for lower electronic states. rev-vdW-DF2's also tested for a magnet, and the other methods have spin only where it found one. Wavenumbers are with the slab held still, so by the reduced mass the stretch of a bond to one of its atoms is too low, by up to about half where that atom is much the lighter. Reactants and products are each at their lowest found, and apart, from runs that aren't among those timed here. Atoms count as bonded within 1.22 times the sum of their covalent radii plus 0.1 Å, and hollows of different stacking aren't told apart.", "search": "The learned potential PET-MAD began 18 scans and 40 guesses with the bonds half made, and refined the lowest, which it also tried at 24 other places. Another learned potential climbed from 32 copies of the lowest tops. DFT tried 2 of the lowest paths, and a lower one may exist. Moves between sites and conformers are taken to be faster than the step. One calculator jumped between all these structures, which is the likely cause of any warning on its trajectory's energy.", "known_errors": ["Against 15 barriers of small molecules on Ru, Rh, Ir and NiAl, derived from measurements (three are those of functionals that match molecular beams, one of them RPBE), the mean absolute error was 0.41 eV (46% of the mean size) in rev-vdW-DF2, 0.50 (55%) in r²SCAN+rVV10, 0.35 (39%) in optB88-vdW and 0.16 (18%) in RPBE. On average rev-vdW-DF2 put the 7 from the gas 0.56 eV (77%) too low, the 5 splittings on the surface 0.29 eV (31%) too low and the 3 recombinations 0.28 eV (22%) too high. In rev-vdW-DF2, 29 differences between them of over 0.2 eV (0.87 on average) were 58% off, and 86% had the right sign. So rev-vdW-DF2 missed our pass mark (0.2 eV and 25%, with differences under 50% off and 85% right in sign). RPBE met it. Trends between faces are barely tested. No measured case had a halogen, a precursor or a large ligand, or was on Mo or a silicide.", "In all 26 whole reactions that were checked against tabulated enthalpies (of metal halides, carbonyls and RuO₄), all four methods put the way from the gaseous precursor to the film too far uphill, by a mean 1.6 to 1.9 eV a molecule (47% to 57% of the mean size). Their spread doesn't show this error, and how it's shared among the steps is unknown.", "A random 162 steps were searched again on PET-MAD alone, about three times as hard and from another seed. In rev-vdW-DF2 its top was over 0.1 eV lower (about 14% of a typical barrier) in 24, and that much higher in 11. Only 10 of the lower ones were converged saddles that lead to the products, and those were at most 0.5 eV lower.", "As a test of the program alone, VASP made r²SCAN+rVV10 single points on the same structures for 1099 steps of smaller fragments without spin. Its barriers differed from our DFT code's by a mean 0.004 eV (0.6% of their mean size), and by at most 0.03."], "outcome": "The top is a saddle that was converged on DFT's forces, with a negative curvature along its mode. DFT relaxations from its two sides gave the structures before and after it. Those could stop at 0.05 eV/Å, so either may be a shelf and no true minimum. It's the highest point of a path of several stages, not all of which DFT followed.", "top_above_the_reactants_eV": {"rev-vdW-DF2": 1.03, "r²SCAN+rVV10": 1.16, "optB88-vdW": 1.06, "RPBE": 1.21, "range": "0.18 eV, 16% of their mean size (0.13 eV without RPBE)"}, "reaction_energy_eV": {"rev-vdW-DF2": 0.9, "r²SCAN+rVV10": 1.06, "optB88-vdW": 0.9, "RPBE": 1.03, "range": "0.16 eV, 16% of their mean size (0.16 eV without RPBE)", "signs": "agree"}, "rates": {"about": "By transition-state theory, at kT/h over the highest in free energy of the top and the two sides, with no tunnelling, diffusion or count of equivalent paths. Where two fragments meet, a constant is per site, and is to be multiplied by both coverages. The adsorbate's atoms vibrate harmonically on a rigid slab, with imaginary modes and those under 50 cm⁻¹ raised to that, which understates the entropy of what is loosely bound.", "°C": [200, 300, 400], "forward": {"rev-vdW-DF2_zero_point_change_to_the_top_eV": -0.09, "rev-vdW-DF2_prefactor_over_the_top_at_300_°C_per_s": "4.4e+12", "log10_rate_constant_per_s": {"rev-vdW-DF2": [2.5, 4.3, 5.6], "r²SCAN+rVV10": [1.2, 3.3, 4.7], "optB88-vdW": [2.2, 4.1, 5.5], "RPBE": [0.7, 2.8, 4.4], "range": [1.8, 1.5, 1.2], "range_without_RPBE": [1.3, 1.0, 0.9]}}, "backward": {"rev-vdW-DF2_zero_point_change_to_the_top_eV": -0.15, "rev-vdW-DF2_prefactor_over_the_top_at_300_°C_per_s": "1.1e+12", "log10_rate_constant_per_s": {"rev-vdW-DF2": [12.3, 12.2, 12.2], "r²SCAN+rVV10": [12.6, 12.5, 12.4], "optB88-vdW": [12.0, 12.0, 12.0], "RPBE": [11.8, 11.8, 11.9], "range": [0.8, 0.7, 0.5], "range_without_RPBE": [0.6, 0.5, 0.4]}}}, "in_rev-vdW-DF2": {"apart": {"ZnF*": "Zn to 3 Ru", "H*": "H to 3 Ru", "Zn*": "Zn to 3 Ru", "HF*": "no bond to the slab"}, "along_the_path": {"before": {"eV_against_the_top_on_the_structures_mesh": -1.0, "parting_Zn1–F2_Å": 1.77, "forming_F2–H3_Å": 4.0, "bonded": "Zn to 3 Ru; H to 3 Ru"}, "top": {"eV_against_the_top_on_the_structures_mesh": 0.0, "parting_Zn1–F2_Å": 2.0, "forming_F2–H3_Å": 1.3, "bonded": "Zn to 3 Ru"}, "after": {"eV_against_the_top_on_the_structures_mesh": -0.28, "parting_Zn1–F2_Å": 2.34, "forming_F2–H3_Å": 0.97, "bonded": "Zn to 3 Ru"}}, "at_the_top": {"bonds_to_the_slab_Å": {"Zn1–Ru(s)": [2.58, 2.62, 2.67]}, "own_bonds_Å": {"Zn1–F2": 2.0}, "bader_charge_e": 0.04, "bader_charges_e": {"Zn1": 0.51, "F2": -0.68, "H3": 0.2}, "work_function_eV": {"clean": 5.3, "with_it": 5.23}, "d_band_centre_of_the_bonded_atoms_when_clean_eV": -1.46, "largest_move_of_a_slab_atom_Å": 0.06, "wavenumbers_cm-1": "1062i 51 63 82 159 168 403 467 764", "structure_Å": "Zn1 0.00 0.00 2.08; F2 -1.88 -0.09 2.77; H3 -2.40 -0.04 1.58; Ru(s) 0.04 -1.69 0.00; Ru(s) -1.39 0.74 -0.01; Ru(s) 1.40 0.71 0.02"}}, "run_times": ["a search for a fragment's poses with the learned potential PET-MAD (66 atoms): 89 s on 16 vCPUs (AMD EPYC).", "a search for a step's saddles with the learned potential PET-MAD (67 atoms): 1,960 s on 16 vCPUs (Intel Xeon).", "rev-vdW-DF2 search for a saddle and its ends in our DFT code, with the learned potential PET-MAD choosing the steps (67 atoms): 1,929 s on 16 vCPUs (Intel Xeon).", "rev-vdW-DF2 relaxation of a slab in our DFT code (64 atoms): 29 s on 16 vCPUs (AMD EPYC).", "rev-vdW-DF2 single point on a slab in our DFT code, with a search for lower electronic states, 3 runs (64 to 67 atoms): 16 to 310 s each on 16 vCPUs (AMD EPYC).", "r²SCAN+rVV10 single point on a slab in our DFT code, with a search for lower electronic states, 2 runs (64 to 67 atoms): 126 to 130 s each on 16 vCPUs (AMD EPYC).", "optB88-vdW single point on a slab in our DFT code, with a search for lower electronic states, 2 runs (64 to 67 atoms): 32 to 40 s each on 16 vCPUs (AMD EPYC).", "RPBE single point on a slab in our DFT code, with a search for lower electronic states, 2 runs (64 to 67 atoms): 24 to 108 s each on 16 vCPUs (AMD EPYC, Intel Xeon).", "searches for saddles and their ends with a learned potential, and not DFT (67 atoms): 17 s on one shared H100.", "rev-vdW-DF2 force constants of an adsorbate by finite differences in our DFT code (67 atoms): 718 s on 16 vCPUs (Intel Xeon)."]}